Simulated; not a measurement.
{"formula": "PdRhF6", "space_group": "R-3", "property": "magnetic ground state among collinear orders", "method": {"name": "r²SCAN", "program": "dft", "known_error": "On insulators without a U in our tests, it told rightly whether a magnet has a net moment or is an antiferromagnet in 124 of 135, missed measured ordered moments by 0.4 μB on average, and gave an order to 9 of 22 that really have none. Its competing phases and elements may have used one too. Put on one zero, their energies agreed within 0.13 meV per atom in nine of ten, but about one magnetic run in fifty ended in another state."}, "notes": ["The moments are spins alone, and a site's is that within a sphere whose radius is about 0.4 of its atom's shortest bond."], "caution": "Some of these results are doubtful; see the notes after them.", "values": {"magnetic_order": "antiferromagnetic", "kind_of_order_is_decided_in_this_method": true, "net_moment_μB_per_formula_unit": 0.0, "site_moments_μB": {"Pd": [0.73, -0.73], "Rh": [0.09, -0.09], "F": [0.1, -0.1, 0.0]}, "list_of_orders": [{"order": "parallel spins on Pd with Rh opposed (1.1 μB on Pd)", "energy_meV_per_magnetic_atom": 0}, {"order": "the ground state's order (spins opposed in 2/3 of the Pd–Pd pairs at 4.95 Å, 2/3 at 5.46 Å and none at 7.37 Å)", "energy_meV_per_magnetic_atom": 22}, {"order": "spins opposed in 2/3 of the Pd–Pd pairs at 4.95 Å, 2/3 at 5.46 Å and 1/3 at 7.37 Å (1.0 μB on Pd)", "energy_meV_per_magnetic_atom": 34}, {"order": "spins opposed in 2/3 of the Pd–Pd pairs at 4.95 Å, 1/3 at 5.46 Å and all at 7.37 Å (1.0 μB on Pd)", "energy_meV_per_magnetic_atom": 72}]}, "structure": {"cell": {"a": 4.931, "c": 13.945}, "sites": [["Pd", "3a", 0, 0, 0], ["Rh", "3b", 0, 0, 0.5], ["F", "18f", 0.0118, 0.341, 0.2477]], "relaxed_in": "r²SCAN", "starting_structure": "a calculated one from the Open Quantum Materials Database"}, "ground_state": {"method": "r²SCAN", "program": "dft", "energy_above_hull_meV_per_atom": 14}, "notes_on_the_results": {"notes": ["By their coarse meshes of k-points, the list's energies can be several meV off.", "Spins are opposed in 2/3 of the Pd–Pd pairs at 4.93 Å and in 2/3 at 5.45 Å. The spins form alternating (012) layers, 3.6 Å apart.", "This is the lowest state found from 14 collinear starts. The list's distances and energies, per Pd, are from rougher runs with fewer k-points, on the structure relaxed from parallel spins. With the two compared states relaxed and with the full k-points, this state lies 7.3 meV per Pd below the state whose large Pd spins are parallel. The list leaves out further states, from +81 up.", "In its magnetic order, a distortion strains the crystal by up to 2.8% and shifts atoms by up to 0.05 Å, which is averaged out in the structure that is given. Before that averaging, Pd has 6 F (2 at 2.01, 2 at 2.02 and 2 at 2.16 Å).", "Without a U, the gap in r²SCAN of a compound with moments on an open d shell can be several times too narrow."]}}